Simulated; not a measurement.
{"formula": "ZnS", "space_group": "P6_3mc", "property": "electric field gradients and quadrupole couplings", "method": {"name": "r²SCAN", "program": "dft", "known_error": "In our tests on 74 crystals, 83 quadrupole couplings of various elements lay typically 10% from the measured ones, and within 25% four times in five, though small ones can be far off."}, "notes": ["The gradients are for atoms at rest. Vzz is the tensor's principal value of largest size. A coupling is the size of eQVzz/h, for the isotope's tabulated quadrupole moment Q (Stone, IAEA, INDC(NDS)-0833, 2021). A site's number counts its element's sites in the structure's order.", "The remaining notes are on the crystal's structure and ground state.", "The gap in r²SCAN is typically 20 to 30% too narrow, by our tests."], "values": {"sites": {"Zn1": {"Vzz_1e21_V_per_m2": -0.065, "asymmetry": 0.0, "Vzz_axis": "along c (towards a neighbouring S)", "isotope": "67Zn", "quadrupole_coupling_size_MHz": 0.191, "highest_NQR_line_MHz": 0.057}, "Zn2": {"Vzz_1e21_V_per_m2": 0.052, "asymmetry": 0.0, "Vzz_axis": "along c (towards a neighbouring S)", "isotope": "67Zn", "quadrupole_coupling_size_MHz": 0.154, "highest_NQR_line_MHz": 0.046}, "Zn3": {"Vzz_1e21_V_per_m2": 0.04, "asymmetry": 0.0, "Vzz_axis": "along c (towards a neighbouring S)", "isotope": "67Zn", "quadrupole_coupling_size_MHz": 0.118, "highest_NQR_line_MHz": 0.035}, "S1": {"Vzz_1e21_V_per_m2": 0.2, "asymmetry": 0.0, "isotope": "33S", "quadrupole_coupling_size_MHz": 0.341, "highest_NQR_line_MHz": 0.171}, "S2": {"Vzz_1e21_V_per_m2": 0.017, "asymmetry": 0.0, "isotope": "33S", "quadrupole_coupling_size_MHz": 0.028, "highest_NQR_line_MHz": 0.014}, "S3": {"Vzz_1e21_V_per_m2": 0.081, "asymmetry": 0.0, "isotope": "33S", "quadrupole_coupling_size_MHz": 0.136, "highest_NQR_line_MHz": 0.068}}}, "structure": {"cell": {"a": 3.809, "c": 18.688}, "sites": [["Zn", "2a", 0, 0, 0], ["Zn", "2b", "1/3", "2/3", 0.1668], ["Zn", "2b", "1/3", "2/3", 0.8332], ["S", "2a", 0, 0, 0.1251], ["S", "2b", "1/3", "2/3", 0.2916], ["S", "2b", "1/3", "2/3", 0.9581]], "relaxed_in": "r²SCAN", "starting_structure": "a calculated one from the Materials Project"}, "ground_state": {"method": "r²SCAN", "program": "dft", "energy_above_hull_meV_per_atom": 0, "magnetic_order": "none"}, "run_times": {"this_property": ["r²SCAN single point with electric field gradients (12 atoms, 200 k-points): 19 s on 4 vCPUs (Intel Xeon)."]}}